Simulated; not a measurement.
{"formula": "C18H42N4O4", "space_group": "P-1", "property": "refractive index and optical absorption", "method": {"name": "r²SCAN+rVV10 by independent particles, moved to HSE06's gap, without excitons, local fields, phonons or spin–orbit coupling", "program": "dft", "known_error": "In our tests on three crystals of molecules or rare-gas atoms the refractive index was 6 to 9% too high, partly because their relaxed cells are denser than the measured ones."}, "notes": ["The onsets rest on HSE06's gap, which is too narrow in such crystals, and leave out excitons, which lower a real edge and so take back much of that error, or reverse it. In our two tests, that gap lay 0.3 and 0.4 eV above the measured edge of absorption.", "Coordinates of k are in the reciprocal axes of the conventional cell.", "The remaining notes are on the crystal's structure and ground state.", "In a crystal of molecules, the gap in r²SCAN+rVV10 was typically 35 to 45% narrower than by G₀W₀ in our tests."], "structure": {"cell": {"a": 5.106, "b": 7.295, "c": 14.645, "alpha": 105, "beta": 93.25, "gamma": 104.41}, "sites": [["C", "2i", -0.0034, 0.1119, 0.2813], ["C", "2i", 0.0687, 0.2502, 0.2189], ["C", "2i", 0.1656, 0.669, 0.8036], ["C", "2i", 0.1525, 0.8822, 0.3623], ["C", "2i", 0.2266, 0.024, 0.3018], ["C", "2i", 0.3084, 0.6563, 0.4462], ["C", "2i", 0.3829, 0.7963, 0.3848], ["C", "2i", 0.4627, 0.4305, 0.5309], ["C", "2i", 0.4738, 0.7709, 0.065], ["H", "2i", 0.0278, 0.2378, 0.6747], ["H", "2i", 0.058, 0.8088, 0.6512], ["H", "2i", 0.0913, 0.9583, 0.4292], ["H", "2i", 0.1256, 0.1712, 0.152], ["H", "2i", 0.1264, 0.5365, 0.4106], ["H", "2i", 0.1367, 0.6425, 0.9322], ["H", "2i", 0.1862, 1.0077, 0.7535], ["H", "2i", 0.112, 0.1825, 0.943], ["H", "2i", 0.2112, 0.5748, 0.7387], ["H", "2i", 0.2472, 0.3734, 0.2541], ["H", "2i", 0.2496, 0.7349, 0.5131], ["H", "2i", 0.2816, 0.9464, 0.2341], ["H", "2i", 0.2782, 0.0416, 0.9937], ["H", "2i", 0.2806, 0.3107, 0.4955], ["H", "2i", 0.2735, 0.5734, 0.1286], ["H", "2i", 0.3504, 0.7901, 0.8343], ["H", "2i", 0.4092, 0.143, 0.3377], ["H", "2i", 0.3785, 0.4147, 0.8745], ["H", "2i", 0.4043, 0.51, 0.5977], ["H", "2i", 0.4432, 0.7195, 0.3179], ["H", "2i", 0.4365, 0.0833, 0.5789], ["O", "2i", 0.1036, 0.55, 0.8679], ["O", "2i", 0.262, 0.8181, 0.0415], ["N", "2i", 0.2866, 0.151, 0.9617], ["N", "2i", 0.462, 0.6422, 0.1165]], "relaxed_in": "r²SCAN+rVV10", "starting_structure": "a measured one from the Crystallography Open Database"}, "values": {"refractive_index_at_long_wavelengths": 1.59, "electronic_permittivity": 2.53, "refractive_index_at_589_nm": 1.6, "refractive_index_at_589_nm_by_polarisation": {"at 52° from b": 1.57, "at 37° from a": 1.62, "at 47° from c": 1.63}, "birefringence_at_long_wavelengths": 0.058, "birefringence_at_589_nm": 0.061, "abbe_number": 65, "onset_of_direct_absorption_at_1_per_μm_eV": 7.16, "onset_above_band_gap_eV": 0.02, "onset_of_direct_absorption_at_10_per_μm_eV": 7.41, "direct_absorption_at_589_nm_per_μm": 0, "efficiency_of_an_ideal_solar_cell_0.5_μm_thick_by_direct_absorption_percent": 0.0}, "ground_state": {"method": "r²SCAN+rVV10", "program": "dft", "energy_above_hull_meV_per_atom": 53, "magnetic_order": "none"}, "notes_on_the_results": {"notes": ["Every transition is moved up by 1.11 eV, which makes the least direct gap 7.16 eV, as in HSE06. That is also its band gap, to within 0.02 eV.", "The transition across r²SCAN+rVV10's least direct gap, at a point near k = (−0.02, 0.24, 0.3), is weak: its Kane energy 2|p|²/m is 0.70 eV, as a mean over polarisations. The first transition at that point whose mean Kane energy is 1 eV or more lies 0.63 eV higher.", "Some polarisation reaches 1 per μm at 7.16 eV, and at 7.58 eV all of them do, a spread of 0.41 eV. The first polarisation lies at 48° from c and the last at 54° from b, 81° apart.", "Up to 14 eV, the mean ε₂, smoothed by 0.1 eV, has a peak of 1.3 at 7.9 eV.", "The remaining notes are on the crystal's structure and ground state.", "Its volume ends 8% smaller than in the measured structure from which it began. The calculation leaves out thermal and zero-point expansion."]}, "run_times": {"this_property": ["HSE06 single point with band energies (68 atoms, 16 k-points, bands at 8 k-points): 23 s on 32 vCPUs (Intel Xeon).", "r²SCAN+rVV10 single point with independent-particle optics (68 atoms, 40 k-points, 20-point k-mesh for the optics, 227 bands, k·p interpolation between the k-points): 31 s on 16 vCPUs (AMD EPYC).", "r²SCAN+rVV10 single point with independent-particle optics (68 atoms, 40 k-points, 1 k-point for the optics, 106 empty bands): 20 s on 16 vCPUs (AMD EPYC).", "Together these used 26 vCPU-minutes."]}}